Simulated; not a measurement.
{"formula": "PoAt2Br6", "space_group": "C2/c", "property": "Bader charges", "method": {"name": "r²SCAN+rVV10, with Bader's analysis of the density", "program": "our DFT code", "known_error": "In our tests on over 100 crystals, our DFT code's and VASP's mean charges of an element differed by 0.01 e in the median, and by about 0.3 e at most, in perchlorates, where our DFT code's match a calculation with all the electrons."}, "notes": ["Sites are numbered by element in the order of the structure's list, and are given only where an element's atoms differ by 0.05 e or more.", "A Bader charge is not an oxidation state: in a salt it's usually smaller, and in an alloy it also counts how the atoms share the space.", "Our own script averages the atoms' charges, and gives any maximum of the density on a bond between two like atoms of a non-metal or metalloid to those atoms.", "The values leave out spin–orbit coupling.", "The remaining notes are on the crystal's structure and ground state.", "Nearly all the compounds of At and Po from which the hull is built are copies of like elements' compounds, so a missing competing phase is likelier than usual.", "Spin–orbit coupling, left out unless a result names it, is strong in At. In our r²SCAN tests it raised four astatides' formation energies by 0.2 eV per At atom, lowered KAtF₄'s by as much, and narrowed the astatides' gaps by up to 0.9 eV.", "The ground state's two gaps alone don't show whether spin–orbit coupling has inverted the bands.", "Without spin–orbit coupling, the gap in r²SCAN+rVV10 of a compound of Pb, Bi or Po can be far wider than the real one, as it is in PbTe and Bi₂Te₃.", "With spin–orbit coupling a gap in r²SCAN+rVV10 is usually too narrow, unless the bands are inverted, so it needn't be nearer the real one than the gap without."], "structure": {"cell": {"a": 14.041, "b": 12.993, "c": 7.839, "beta": 98.85}, "sites": [["Po", "4e", 0, 0.0878, 0.25], ["At", "8f", 0.1383, 0.5002, 0.1543], ["Br", "8f", 0.1106, 0.0751, 0.9795], ["Br", "8f", 0.119, 0.2245, 0.407], ["Br", "8f", 0.1335, 0.3481, 0.9014]], "relaxed_in": "r²SCAN+rVV10", "starting_structure": "a guess, made by putting other elements into another crystal's structure, with its cell estimated from like compounds, by learned potentials and a fit to DFT's volumes"}, "values": {"mean_charges_e": {"Po": 1.61, "At": 0.34, "Br": -0.38}, "charges_of_unlike_sites_e": {"Br1": -0.46, "Br2": -0.38, "Br3": -0.31}, "mean_basin_volumes_Å3": {"Po": 22.3, "At": 45.2, "Br": 38.8}}, "ground_state": {"method": "r²SCAN+rVV10", "program": "our DFT code", "energy_above_hull_meV_per_atom": 39, "magnetic_order": "none"}, "notes_on_the_results": {"notes": ["The basins leave out 2% of the cell, where the density is under 0.001 electrons per bohr³."]}, "run_times": {"this_property": ["Our DFT code, r²SCAN+rVV10 single point with Bader charges (18 atoms, 60 k-points): 23 s on 16 vCPUs (Intel Xeon)."]}}